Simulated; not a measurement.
{"series": "The resistivity of Cu between the sites in conductors for wiring", "what_changes": "the conductor, and the site in a compound", "about": "These values are gathered from the members' own records, and the series may have further members that aren't given here. A pair of members is compared in the methods that have both. The methods disagree on it if two put it in opposite orders, each by more than any stated margin, and it's otherwise too close to tell if one is within that margin. Signs are counted likewise. A percentage is null where the mean size is within the margin. Agreement between methods doesn't show that they're right.", "quantities": [{"quantity": "the added resistivity in the dilute limit, in µΩ·cm per at.%, as a mean over directions", "methods_and_checks": ["The cold residual resistivity of a lone relaxed defect, by plane-wave PAW DFT, with no spin–orbit coupling. This method passed its lab check on elemental metals. The main method differed from the measured residual resistivities of 67 solutes and vacancies, in 12 elemental metals, by 30% on average, where our limit for passing is 35%. The 6 vacancies were off by a factor of 1.6 on average (5 too high), and the 12 solutes in cobalt by a factor of 1.6 on average (11 too low). The worst was a magnetic solute, too low by a factor of 4.9 in r²SCAN, but within a quarter in three other functionals. The main method differed from 6 less certain values, among them Ru's only two, by a factor of 2.3 on average. We found no measurement for Rh, Ir or a compound."], "members": [{"member": "CoSi2: Cu as an extra atom that has pushed Co off its site", "note": "A host atom has moved 2.57 Å from its site, so the method is less reliable for it. In r²SCAN the pair of the guest and the pushed atom is hardly bound, if at all, as its energy is +0.14 eV against two separate defects, Cu on the Co site and an extra Co atom.", "r²SCAN": 9.96, "PBEsol": 10.1, "RPBE": 10.5, "LAK": 10.1}, {"member": "Ni2Al3: Cu between the sites", "r²SCAN": 3.32, "PBEsol": 3.05, "RPBE": 2.98, "LAK": 2.95}, {"member": "NiSi2: Cu between the sites", "note": "By our own energies silicon separates from this compound before it reaches its exact composition. Even beside silicon, Ni would occupy more than 2% of the Si sites at 400 °C in r²SCAN and RPBE, though not in PBEsol, so the real crystal may never be dilute in its defects. The small cell's value is 17% lower, so the large one's may not have converged.", "r²SCAN": 3.87, "PBEsol": 3.52, "RPBE": 3.21, "LAK": 3.9}], "agreement": {"margin": 0.1, "all methods": {"on_each_member's_sign": {"agree": 3, "disagree": 0}, "on_each_pair's_order": {"agree": 3, "disagree": 0}}, "PBEsol against r²SCAN": {"on_each_member's_sign": {"agree": 3, "disagree": 0}, "on_each_pair's_order": {"agree": 3, "disagree": 0}, "mean_difference": -0.16, "mean_absolute_difference_as_percent_of_the_mean_size": 4.4, "mean_absolute_difference_in_changes_between_members_as_percent_of_their_mean_size": 7.4}, "RPBE against r²SCAN": {"on_each_member's_sign": {"agree": 3, "disagree": 0}, "on_each_pair's_order": {"agree": 3, "disagree": 0}, "mean_difference": -0.153, "mean_absolute_difference_as_percent_of_the_mean_size": 9.0, "mean_absolute_difference_in_changes_between_members_as_percent_of_their_mean_size": 18.1}, "LAK against r²SCAN": {"on_each_member's_sign": {"agree": 3, "disagree": 0}, "on_each_pair's_order": {"agree": 3, "disagree": 0}, "mean_difference": -0.0667, "mean_absolute_difference_as_percent_of_the_mean_size": 3.1, "mean_absolute_difference_in_changes_between_members_as_percent_of_their_mean_size": 7.7}}}]}